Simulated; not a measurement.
{"formula": "Ti3Ta2Mn3", "space_group": "Immm", "property": "orbital make-up of the electronic states", "method": {"name": "r²SCAN, with Löwdin's projections of the states", "program": "our DFT code", "known_error": "In our tests on 61 crystals, our DFT code and VASP agreed within 0.05 eV on a centre and 1 point on a share nine times in ten, but another choice of orbitals often changes a share by 10 to 60% of itself, and typically moves a centre by 0.1 eV, or by 0.3 for an early metal's d and 0.7 for a metal's p."}, "notes": ["Our DFT code projects the states on free atoms' orbitals, made orthogonal by Löwdin's method, and our own script averages over energy, so counts and shares are approximate.", "A shell's centre is the mean energy of the middle 80% of its filled states, over all its element's atoms, and its marks are the means around their 10% and 90% points. Its count includes its share of the bonds, so a formally empty shell has one too.", "Energies are from the Fermi level, and states are counted down to −12 eV, or −17 for Ti 3d and Ta 5d. A shell may have gaps between its marks, so its centre is a mean and needn't be a level. Weight in a distant band can pull a mark far out, and the centre too.", "Densities of states are of both spins, and are converged to about 5%, except beside narrow peaks and in dips. Those at the Fermi level are averaged over about 0.1 eV, so beside a steep edge they take in its tail.", "The rest of the states lies in shells that aren't named, such as most elements' outer s, or in no orbital, as between the atoms. Most metals' empty p shells aren't projected on, so their neighbours' counts and shares take in part of that weight.", "These states are calculated without spin–orbit coupling, which would split Ta 5d.", "The remaining notes are on the crystal's structure and ground state.", "r²SCAN can give a metal moments that are too large, or that the real one lacks, and can choose the wrong order."], "caution": "The crystal's structure or ground state is in some doubt; see the notes after the results.", "values": {"filled_shells": {"Ti 3d": {"electrons_per_atom": 2.9, "centre_eV": -1.61, "lower_mark_eV": -3.4, "upper_mark_eV": -0.3}, "Ta 5d": {"electrons_per_atom": 4.2, "centre_eV": -2.0, "lower_mark_eV": -3.9, "upper_mark_eV": -0.5}, "Mn 3d": {"electrons_per_atom": 5.8, "centre_eV": -2.14, "lower_mark_eV": -3.3, "upper_mark_eV": -0.5}}, "states_at_the_fermi_level_per_eV_per_atom": 1.05, "mean_states_per_eV_per_atom_in_ranges_from_the_fermi_level": {"−1.5 to 0 eV": 1.17, "−0.3 to 0 eV": 1.13, "0 to 0.3 eV": 0.92, "0 to 1.5 eV": 0.84}, "shares_at_the_fermi_level_percent": {"Mn 3d": 36, "Ti 3d": 33, "Ta 5d": 15, "the rest": 16}, "states_at_the_fermi_level_per_eV_per_atom_of_its_element": {"Ti 3d": 0.93, "Ta 5d": 0.62, "Mn 3d": 1.0}}, "structure": {"cell": {"a": 3.19, "b": 4.398, "c": 17.641}, "sites": [["Ti", "2a", 0, 0, 0], ["Ti", "4j", 0.5, 0, 0.3839], ["Ta", "4i", 0, 0, 0.2471], ["Mn", "2c", 0.5, 0.5, 0], ["Mn", "4j", 0.5, 0, 0.1202]], "relaxed_in": "r²SCAN", "starting_structure": "a calculated one from the Alexandria database"}, "ground_state": {"method": "r²SCAN", "program": "our DFT code", "energy_above_hull_meV_per_atom": 64, "magnetic_order": "ferrimagnetic", "kind_of_order_is_decided_in_this_method": false}, "notes_on_the_results": {"notes": ["Within 1.5 eV of the Fermi level the density of states, per eV and atom and averaged over about 0.1 eV, is highest (1.34) at −0.50 eV. Within 1.5 eV of the Fermi level it is lowest (0.66) at +0.90 eV.", "The remaining notes are on the crystal's structure and ground state.", "The magnetic order is undecided, since the lowest states are too close to rank with confidence."]}, "run_times": {"this_property": ["Our DFT code, r²SCAN single point with density of states (8 atoms, 11×11×11 k-mesh, 21×21×21 k-mesh for the density of states, spin-polarised): 94 s on 16 vCPUs (AMD EPYC)."]}}